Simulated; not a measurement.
{"formula": "TeSe3O9", "space_group": "Cc", "property": "orbital make-up of the electronic states", "method": {"name": "r²SCAN, with Löwdin's projections of the states", "program": "our DFT code", "known_error": "In our tests on 61 crystals, our DFT code and VASP agreed within 0.05 eV on a centre and 1 point on a share nine times in ten, but another choice of orbitals often changes a share by 10 to 60% of itself, and typically moves a centre by 0.1 eV, or by 0.3 for an early metal's d and 0.7 for a metal's p."}, "notes": ["Our DFT code projects the states on free atoms' orbitals, made orthogonal by Löwdin's method, and our own script averages over energy, so counts and shares are approximate.", "A shell's centre is the mean energy of the middle 80% of its filled states, over all its element's atoms, and its marks are the means around their 10% and 90% points. Its count includes its share of the bonds, so a formally empty shell has one too.", "What a shell has below the lowest energy that is counted, as in the 2s bands of N, O and F, is left out, so its count can be short.", "Energies are from the valence-band top, and states are counted down to −12 eV, or −17 for Te 5s. A shell may have gaps between its marks, so its centre is a mean and needn't be a level. Weight in a distant band can pull a mark far out, and the centre too.", "The shares of the highest filled and the lowest empty state are means over any states that are degenerate with them. Those within 0.3 eV can differ, since a flatter band nearby can outweigh that state.", "The rest of the states lies in shells that aren't named, such as most elements' outer s, or in no orbital, as between the atoms.", "These states are calculated without spin–orbit coupling, which would split Se 4p and Te 5p.", "The remaining notes are on the crystal's structure and ground state.", "The gap in r²SCAN is typically 20 to 30% too narrow, by our tests."], "caution": "The crystal's structure or ground state is in some doubt; see the notes after the results.", "values": {"filled_shells": {"Te 5s": {"electrons_per_atom": 0.7, "centre_eV": -9.98, "lower_mark_eV": -12.9, "upper_mark_eV": -4.6}, "Te 5p": {"electrons_per_atom": 1.3, "centre_eV": -5.82, "lower_mark_eV": -9.4, "upper_mark_eV": -2.3}, "Se 4p": {"electrons_per_atom": 2.1, "centre_eV": -5.0, "lower_mark_eV": -8.0, "upper_mark_eV": -1.6}, "O 2p": {"electrons_per_atom": 4.8, "centre_eV": -2.75, "lower_mark_eV": -6.7, "upper_mark_eV": -0.6}}, "shares_within_0.3_eV_of_the_valence_band_top_percent": {"O 2p": 83, "Se 4p": 6, "Te 5p": 1, "the rest": 10}, "shares_within_0.3_eV_of_the_conduction_band_bottom_percent": {"O 2p": 45, "Te 5s": 25, "Se 4p": 18, "Te 5p": 2, "the rest": 10}, "shares_of_the_highest_filled_state_percent": {"O 2p": 84, "Se 4p": 5, "Te 5p": 1, "the rest": 10}, "shares_of_the_lowest_empty_state_percent": {"O 2p": 44, "Te 5s": 24, "Se 4p": 19, "Te 5p": 1, "the rest": 11}}, "structure": {"cell": {"a": 12.935, "b": 8.326, "c": 10.275, "beta": 135.71}, "sites": [["Te", "4a", 0, -0.0566, 0], ["Se", "4a", 0.074, 0.2531, 0.8427], ["Se", "4a", 0.1565, 0.2922, 0.2462], ["Se", "4a", 0.3238, 0.1433, 0.6599], ["O", "4a", 0.0299, 0.4193, 0.1717], ["O", "4a", 0.0587, 0.1014, 0.1817], ["O", "4a", 0.1019, 0.0631, 0.9497], ["O", "4a", 0.2004, 0.1573, 0.6852], ["O", "4a", 0.2494, 0.2951, 0.4947], ["O", "4a", 0.3125, 0.4926, 0.3046], ["O", "4a", 0.4665, 0.2447, 0.857], ["O", "4a", 0.4593, 0.1585, 0.3363], ["O", "4a", 0.451, 0.308, 0.1063]], "relaxed_in": "r²SCAN", "starting_structure": "a calculated one from the Alexandria database"}, "ground_state": {"method": "r²SCAN", "program": "our DFT code", "energy_above_hull_meV_per_atom": 96, "magnetic_order": "none"}, "notes_on_the_results": {"notes": ["The remaining notes are on the crystal's structure and ground state.", "The crystal's relaxation moved far from the starting structure."]}, "run_times": {"this_property": ["Our DFT code, r²SCAN single point with density of states (26 atoms, 4×4×4 k-mesh, 9×9×9 k-mesh for the density of states): 2.4 min on 16 vCPUs (AMD EPYC)."]}}